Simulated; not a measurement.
{"formula": "Nd2Ir7", "space_group": "R-3m", "property": "electric field gradients and quadrupole couplings", "method": {"name": "r²SCAN", "program": "our DFT code", "known_error": "These runs use's own PAW data, which differ from the ground state's."}, "notes": ["The gradients are for atoms at rest. Vzz is the tensor's principal value of largest size. A coupling is the size of eQVzz/h, for the isotope's tabulated quadrupole moment Q (Stone, IAEA, INDC(NDS)-0833, 2021). A site's number counts its element's sites in the structure's order.", "Spin–orbit coupling is left out, which can move the gradients at and beside Ir. In our tests it moved some heavy elements' by next to nothing, and Bi's in Bi₂Se₃ by over half.", "In our tests on five metals of lanthanides with 4f in the core, each relaxed in both codes, our DFT code's and VASP's gradients at atoms other than the lanthanide and Pt differed by up to a quarter, and small ones and their asymmetries by more.", "Any hyperfine field from the 4f moments of Nd is left out.", "The remaining notes are on the crystal's structure and ground state.", "Nd is calculated as trivalent, with its 4f electrons held in the core, so their moment and levels are left out. Its PAW file is pslibrary's, regenerated with an added f projector that was set by agreement with VASP.", "The ground state's values with spin–orbit coupling are our DFT code's without it, plus the changes that VASP finds in r²SCAN, since our DFT code can't add it with our PAW files that hold 4f electrons in the core."], "caution": "Some of these results are doubtful; see the notes after them.", "values": {"sites": {"Nd1": {"Vzz_1e21_V_per_m2": null}, "Nd2": {"Vzz_1e21_V_per_m2": null}, "Ir1": {"Vzz_1e21_V_per_m2": -19.3, "asymmetry": 0.0, "Vzz_axis": "along c", "isotope": "191Ir", "quadrupole_coupling_size_MHz": 381, "highest_NQR_line_MHz": 191}, "Ir2": {"Vzz_1e21_V_per_m2": -13.0, "asymmetry": 0.0, "Vzz_axis": "along c", "isotope": "191Ir", "quadrupole_coupling_size_MHz": 256, "highest_NQR_line_MHz": 128}, "Ir3": {"Vzz_1e21_V_per_m2": -18.0, "asymmetry": 0.0, "Vzz_axis": "along c", "isotope": "191Ir", "quadrupole_coupling_size_MHz": 355, "highest_NQR_line_MHz": 178}, "Ir4": {"Vzz_1e21_V_per_m2": -14.8, "asymmetry": 0.95, "Vzz_axis": "at 30° to its shortest bond (to Ir)", "isotope": "191Ir", "quadrupole_coupling_size_MHz": 291, "highest_NQR_line_MHz": 166}, "Ir5": {"Vzz_1e21_V_per_m2": -17.0, "asymmetry": 0.34, "Vzz_axis": "at 36° to its shortest bond (to Ir)", "isotope": "191Ir", "quadrupole_coupling_size_MHz": 335, "highest_NQR_line_MHz": 171}}}, "structure": {"cell": {"a": 5.333, "c": 39.358}, "sites": [["Nd", "6c", 0, 0, 0.3526], ["Nd", "6c", 0, 0, 0.4499], ["Ir", "3a", 0, 0, 0], ["Ir", "6c", 0, 0, 0.1115], ["Ir", "6c", 0, 0, 0.2222], ["Ir", "9d", 0.5, 0, 0.5], ["Ir", "18h", 0.1659, 0.8341, 0.9424]], "relaxed_in": "r²SCAN", "starting_structure": "a calculated one from the Materials Project"}, "ground_state": {"method": "r²SCAN", "program": "our DFT code", "energy_above_hull_meV_per_atom": 17, "magnetic_order_without_4f_moments": "none"}, "notes_on_the_results": {"notes": ["In 10²¹ V/m², Vzz comes out as +3.86 (asymmetry 0.00) at Nd1 and +16.4 (asymmetry 0.00) at Nd2. That isn't given as a value, since the 4f electrons are frozen as a round shell, which leaves out their own gradient.", "By Löwdin's projections in our DFT code, Ir1's d orbitals hold 7.97 electrons, and dxy + dx²−y² − (dxz + dyz)/2 − dz² is +0.26, with z along the axis of Vzz; Ir3's d orbitals hold 7.98 electrons, and dxy + dx²−y² − (dxz + dyz)/2 − dz² is +0.33, with z along the axis of Vzz; Ir5's d orbitals hold 7.91 electrons, and dxy + dx²−y² − (dxz + dyz)/2 − dz² is +0.23, with z along the axis of Vzz. These counts move charge from anions to cations, so they compare only between sites with like neighbours, and to about 0.03 electron. A positive imbalance makes Vzz more positive, but uneven p orbitals, which aren't counted, often outweigh it.", "The gradient at Ir1, Ir2, Ir3, Ir4 and Ir5 is less sure than the known error says.", "Where the asymmetry is near 1, Vzz's sign and axis say little."]}, "run_times": {"this_property": ["Our DFT code, r²SCAN single point with electric field gradients (18 atoms, 722 k-points): 2.2 min on 4 vCPUs (Intel Xeon).", "Our DFT code, r²SCAN single point with electric field gradients on a coarser k-mesh as a check (18 atoms, 392 k-points): 4.5 min on 4 vCPUs (Intel Xeon).", "Our DFT code, r²SCAN single point (18 atoms, 392 k-points): 28 s on 16 vCPUs (AMD EPYC).", "Together these used 34 vCPU-minutes."]}}